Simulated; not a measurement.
{"formula": "ScCo6Ge6", "space_group": "Imm2", "property": "plasma frequency and Fermi velocity", "method": {"name": "r²SCAN", "program": "The DFT code and BoltzTraP2 26.3.1", "known_error": "In our tests on 28 metals, its plasma frequencies missed the measured ones by 13% in the median and were mostly too high, most of all in the magnets Fe and FeSn, at 1.7 and 2.6 times the measured."}, "notes": ["BoltzTraP2 interpolated the bands from 1288 irreducible k-points. The sums over the Fermi surface are at 300 K, without spin–orbit coupling. The plasma frequency is Drude's, unscreened. All electrons are taken to have one mean free path λ, which isn't calculated. Correlations that make electrons heavier are left out.", "These are the figures of the magnetic order that is given, and can change much with that order.", "The remaining notes are on the crystal's structure and ground state.", "r²SCAN puts the magnetic metals Cr, Fe and Co too low in energy beside many of their compounds, so one that has been made can seem unstable, most of all where that element is among its competing phases."], "caution": "The crystal's structure or ground state is in some doubt; see the notes after the results.", "values": {"plasma_frequency_eV": 2.71, "rms_fermi_velocity_1e5_m_per_s": 3.32, "resistivity_times_mean_free_path_1e-16_ohm_m2": 24.4, "lowest_plasma_frequency_eV": 1.66, "highest_plasma_frequency_eV": 4.06, "resistivity_times_mean_free_path_along_best_axis_1e-16_ohm_m2": 10.8, "resistivity_times_mean_free_path_along_worst_axis_1e-16_ohm_m2": 67.6}, "structure": {"cell": {"a": 7.695, "b": 8.665, "c": 5.016}, "sites": [["Sc", "2a", 0, 0, 0], ["Co", "4c", 0.253, 0, 0.4742], ["Co", "8e", 0.2493, 0.2626, 0.2621], ["Ge", "4c", 0.3413, 0, 0.9993], ["Ge", "4d", 0, 0.1652, 0.4993], ["Ge", "4d", 0, 0.3334, 0]], "relaxed_in": "r²SCAN", "starting_structure": "a calculated one from the Alexandria database"}, "ground_state": {"method": "r²SCAN", "program": "dft", "energy_above_hull_meV_per_atom": 33, "magnetic_order": "antiferromagnetic"}, "notes_on_the_results": {"notes": ["The plasma frequency is 4.06 eV along a, 1.68 along b and 1.66 along c, with a root mean square of 2.71. On their own k-mesh, these sums have 0.33 states per eV and atom at the Fermi level.", "The resistivity times λ is 10.8 × 10⁻¹⁶ Ω m² along a, 63.3 along b and 67.6 along c, with a harmonic mean of 24.4.", "The remaining notes are on the crystal's structure and ground state.", "The crystal's relaxation began in space group Immm with 13 atoms in the primitive cell, and didn't keep that symmetry.", "DFT often gives a metal weak moments that the real one lacks, so this one's may not be real."]}, "run_times": {"this_property": ["r²SCAN single point with band energies, 15 runs (26 atoms, 300 k-points, spin-polarised): from 3.5 min (bands at 160 k-points) to 8.7 min (bands at 258 k-points) on 16 vCPUs (Intel Xeon), summing to 99 min.", "BoltzTraP2, band interpolation and Boltzmann transport, 4 runs (26 atoms, 22 bands): from 4 s (72 irreducible k-points) to 10 s (1,288 irreducible k-points) on 4 vCPUs (AMD EPYC), summing to 23 s.", "Together these used 26 vCPU-hours."]}}